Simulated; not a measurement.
{"formula": "Cs2Cu3HfF12", "space_group": "R-3m", "property": "orbital make-up of the electronic states", "method": {"name": "r²SCAN+U (U = 3 eV on Cu), with Löwdin's projections of the states", "program": "our DFT code", "known_error": "In our tests on eleven compounds of Cr to Ni, VASP's U, which acts on other orbitals than our DFT code's, gave the d states 1 to 9 points more of the valence edge, in one made the lowest empty state another band's, and moved the d states' centre up by up to 0.4 eV and the anion's p down by up to 0.6 in the five where those were compared, while another choice of orbitals often changes a share by 10 to 60% of itself."}, "notes": ["Our DFT code projects the states on free atoms' orbitals, made orthogonal by Löwdin's method, and our own script averages over energy, so counts and shares are approximate.", "A shell's centre is the mean energy of the middle 80% of its filled states, over all its element's atoms, and its marks are the means around their 10% and 90% points. Its count includes its share of the bonds, so a formally empty shell has one too.", "What a shell has below the lowest energy that is counted, as in the 2s bands of N, O and F, is left out, so its count can be short.", "Energies are from the valence-band top, and states are counted down to −12 eV, or −17 for Cs 5p. A shell may have gaps between its marks, so its centre is a mean and needn't be a level. Weight in a distant band can pull a mark far out, and the centre too.", "The U lowers the filled states of the shell that it acts on and raises the empty ones, so these figures depend on its size.", "The shares of the highest filled and the lowest empty state are means over any states that are degenerate with them. Those within 0.3 eV can differ, since a flatter band nearby can outweigh that state.", "The rest of the states lies in shells that aren't named, such as most elements' outer s, or in no orbital, as between the atoms. Most metals' empty p shells aren't projected on, so their neighbours' counts and shares take in part of that weight.", "The empty d shell of Cs isn't projected on, so the other atoms' shares take in part of that weight.", "These states are calculated without spin–orbit coupling, which would split Cs 5p and Hf 5d.", "The remaining notes are on the crystal's structure and ground state.", "A non-collinear magnetic order, of which none was calculated, may be lower.", "In our tests on five chlorides and bromides, the gap in r²SCAN with a U was up to 1.5 eV too narrow. We have tested no fluoride, whose gap may be several eV too narrow.", "r²SCAN+U can choose the wrong magnetic order, or give one to a crystal that really has none."], "caution": "The crystal's structure or ground state is in some doubt; see the notes after the results.", "values": {"filled_shells": {"Cs 5p": {"electrons_per_atom": 6.0, "centre_eV": -5.73, "lower_mark_eV": -5.9, "upper_mark_eV": -4.9}, "Cu 3d": {"electrons_per_atom": 9.1, "centre_eV": -2.38, "lower_mark_eV": -4.9, "upper_mark_eV": -0.5}, "Hf 5d": {"electrons_per_atom": 1.5, "centre_eV": -3.89, "lower_mark_eV": -4.7, "upper_mark_eV": -2.8}, "F 2p": {"electrons_per_atom": 5.7, "centre_eV": -2.8, "lower_mark_eV": -4.7, "upper_mark_eV": -1.1}}, "shares_within_0.3_eV_of_the_valence_band_top_percent": {"Cu 3d": 59, "F 2p": 37, "the rest": 3}, "shares_within_0.3_eV_of_the_conduction_band_bottom_percent": {"Cu 3d": 81, "F 2p": 15, "the rest": 4}, "shares_of_the_highest_filled_state_percent": {"Cu 3d": 58, "F 2p": 38, "the rest": 4}, "shares_of_the_lowest_empty_state_percent": {"Cu 3d": 82, "F 2p": 13, "the rest": 5}}, "structure": {"cell": {"a": 7.159, "c": 20.383}, "sites": [["Cs", "6c", 0, 0, 0.3963], ["Cu", "9d", 0.5, 0, 0.5], ["Hf", "3a", 0, 0, 0], ["F", "18h", 0.13, 0.87, 0.1808], ["F", "18h", 0.1342, 0.8658, 0.9453]], "relaxed_in": "r²SCAN+U (U = 3 eV on Cu)", "starting_structure": "a calculated one from the Materials Cloud three-dimensional crystals database, as copied in the data set Massive Atomic Diversity"}, "ground_state": {"method": "r²SCAN+U", "program": "our DFT code", "energy_above_hull_meV_per_atom": 1, "magnetic_order": "antiferromagnetic", "kind_of_order_is_decided_in_this_method": false}, "notes_on_the_results": {"notes": ["The highest energy at which Cs 5p holds most of the states is −5.45 eV, with no empty range between that and the next filled states.", "The remaining notes are on the crystal's structure and ground state.", "The magnetic order is undecided, since the lowest states are too close to rank with confidence.", "The gap depends on the order: in r²SCAN+U and on the same k-points, another state, with a net moment of 1.0 μB per formula unit, has a gap that is 0.17 eV narrower.", "In its magnetic order, a distortion shifts atoms by up to 0.02 Å, which is averaged out in the structure that is given.", "The electrons with a U may settle in several states, and this is the lowest that a search found in this cell."]}, "run_times": {"this_property": ["Our DFT code, r²SCAN+U single point with density of states (36 atoms, 48 k-points, 336-point k-mesh for the density of states, spin-polarised): 5.0 min on 16 vCPUs (AMD EPYC)."]}}